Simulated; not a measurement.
{"reaction": "ReF2 → ReF + F", "what": "Loss of F from rhenium difluoride as a radical, in the gas", "about": "Each species is calculated as one uncharged molecule in vacuum, in its lowest form found, whatever its form in a real solid, liquid or vapour. Molecules are chosen to fill series, and some have never been made.", "series": ["Loss of F from MF2 as a radical, in the gas", "Loss of X from ReX2 as a radical, in the gas", "Loss of F from ReFₙ as a radical, in the gas"], "method": {"program": "The DFT code, in Gaussian basis sets, with all electrons and scalar relativity (X2C).", "structures": "Shapes, conformers and spins were searched with the learned potential OrbMol-v2. The lowest few of each spin were then relaxed in PBE0-D3(BJ), which also gave the harmonic vibrations. That used x2c-TZVPPall on C and H, and the energies' basis on other atoms.", "energies": "Single points on those structures, each with a search for lower electronic states, in x2c-TZVPPall (quadruple zeta from K on) with added diffuse functions, and with no counterpoise correction. Open shells are unrestricted, and so is a singlet where that lowers it. Each species has the spin that is lowest in ωB97M-V, which is the main method. ωB97M(2) is a double hybrid. Its second-order term can fail badly for a partly filled d shell, above all in the first row.", "CCSD(T)": "On restricted Hartree–Fock orbitals, in x2c-TZVPPall, plus MP2's change on going to x2c-QZVPPall with added diffuse functions. Hf to Hg instead have cc-pwCVTZ-PP and cc-pwCVQZ-PP, with core potentials. The valence is correlated, with any shells just under it, and the rest is frozen. It isn't extrapolated to a complete basis.", "thermal_terms": "An ideal gas at 1 bar, of rigid rotors with PBE0-D3(BJ)'s unscaled harmonic vibrations. The entropy of modes under about 100 cm⁻¹ is damped by Grimme's formula. Only one conformer counts, so entropies and free energies of floppy molecules are rough. All the methods share these terms, and the spin–orbit shift.", "charges_and_bond_orders": "Intrinsic charges and spin populations come from the DFT code's own form of intrinsic atomic orbitals, and bond orders are Wiberg–Mayer indices in similar orbitals.", "spin_orbit_coupling": "Its shift is that of self-consistent two-component PBE0, in a triple-zeta basis with spin–orbit core potentials on heavy atoms. A light degenerate radical has its first-order lowering instead, and a free F, Cl or Br atom has its hydride's shift plus that lowering (an atom's from the DFT code's built-in PBE atom)."}, "check_against_measurements": "On 30 measured transition metals' bond enthalpies (nearly all to F, Cl or methyl, and none of them to Zr or Hf), ωB97M-V is off by a mean of 18 kJ/mol (4.8%), and passes the marks that were set beforehand. Its changes between like molecules are 23% off, and 47 of the 49 clear ones have the right sign. The other methods' mean errors are PBE0-D3(BJ) 3.7%, r²SCAN-D4 6.2%, ωB97M(2) 5.3%, CCSD(T) 3.8% on 25. CCSD(T)'s leaves out 1 case with a free Cu atom or opposed spins, withheld by a rule made after this check showed that such values can be far off.", "check_of_the_search": "Of 139 random reactions that were searched again, with 2.5 times the effort and other random starts, 0 of 263 species and 2 of 32 saddles came out over 4 kJ/mol lower. The largest fall in a barrier was 41 kJ/mol (13%). The reaction enthalpies moved by a mean of 0.1 kJ/mol (0.04%). That leaves out 1 whose repeat hadn't ended.", "doubts": ["Some of these results are doubtful; see the notes after them."], "products_less_reactants": {"enthalpy_at_298_K_kJ_per_mol": {"ωB97M-V": 525.2, "PBE0-D3(BJ)": 556.3, "r²SCAN-D4": 576.9, "ωB97M(2)": 543.3, "CCSD(T)": 540.5}, "agreement": "The 5 values agree on its sign. They span 52 kJ/mol, or 10% of ωB97M-V's.", "its_parts_kJ_per_mol": {"ωB97M-V electronic energy": 526.9, "spin–orbit shift": 0.6, "PBE0-D3(BJ) zero-point energy": -4.7, "heating to 298 K": 2.4}, "PBE0-D3(BJ)_entropy_at_298_K_J_per_mol_K": 128, "ωB97M-V_Gibbs_energy_at_1_bar_kJ_per_mol": {"298 K": 487, "500 K": 461, "700 K": 434}, "D3(BJ)_dispersion's_part_of_PBE0's_value_kJ_per_mol": 1.3}, "the_broken_bond_in_PBE0-D3(BJ)": {"ligand": "F", "distances_Å": {"Re–F": 1.913}, "bond_order": 0.65, "relaxed_force_constant_N_per_m": 406, "ligand's_intrinsic_charge_e": -0.6, "ligand's_Bader_charge_e": -0.7, "electronic_energy_to_part_the_unrelaxed_fragments_kJ_per_mol": 566, "their_relaxation_afterwards_kJ_per_mol": {"the rest": -10, "the ligand": 0}}, "ceilings_on_the_rate": {"method": "A rough ceiling, as no path was searched: the equilibrium constant, times the rate at which the two products would rejoin if every collision of hard spheres 5 Å across did so, and at most kT/h. A barrier to rejoining, a change of spin or the need to line up makes the real rate lower, perhaps by powers of ten. It's the forward rate alone, in the high-pressure limit, so a small molecule at a reactor's pressure can be far slower, and a surface far faster. The rates aren't checked against measurements, and an error of 10 kJ/mol changes one 8-fold at 300 °C. The methods share their entropies, whose error can be tenfold too, and isn't in the spread.", "200 °C": {"log10_of_the_rate_per_s": {"ωB97M-V": -41.3, "PBE0-D3(BJ)": -44.7, "r²SCAN-D4": -47.0, "ωB97M(2)": -43.3, "CCSD(T)": -43.0}, "spread_across_methods_in_powers_of_ten": 5.7, "in_ωB97M-V": {"set_by": "the products' parting", "ΔH_kJ_per_mol": 525, "log10_of_the_prefactor_of_exp(−ΔH/RT)_per_s": 16.7}}, "300 °C": {"log10_of_the_rate_per_s": {"ωB97M-V": -31.2, "PBE0-D3(BJ)": -34.0, "r²SCAN-D4": -35.9, "ωB97M(2)": -32.8, "CCSD(T)": -32.6}, "spread_across_methods_in_powers_of_ten": 4.7, "in_ωB97M-V": {"set_by": "the products' parting", "ΔH_kJ_per_mol": 525, "log10_of_the_prefactor_of_exp(−ΔH/RT)_per_s": 16.7}}, "400 °C": {"log10_of_the_rate_per_s": {"ωB97M-V": -24.1, "PBE0-D3(BJ)": -26.5, "r²SCAN-D4": -28.1, "ωB97M(2)": -25.5, "CCSD(T)": -25.3}, "spread_across_methods_in_powers_of_ten": 4.0, "in_ωB97M-V": {"set_by": "the products' parting", "ΔH_kJ_per_mol": 525, "log10_of_the_prefactor_of_exp(−ΔH/RT)_per_s": 16.6}}}, "species": [{"species": "ReF2", "name": "rhenium difluoride", "formula": "F2Re", "spin": "sextet", "⟨S²⟩_in_ωB97M-V": 8.756, "spins_tried": ["doublet", "quartet", "sextet"], "electronic_energies_of_other_low_spins_over_this_one_kJ_per_mol": {"quartet": {"ωB97M-V": 26.6, "PBE0-D3(BJ)": 57.3, "r²SCAN-D4": 46.6, "ωB97M(2)": 35.8}, "broken-symmetry doublet (a mixture of spins, with ⟨S²⟩ = 1.29 in ωB97M-V)": {"ωB97M-V": 51.8, "PBE0-D3(BJ)": 83.9, "r²SCAN-D4": 57.3, "ωB97M(2)": 56.2}}, "starts_relaxed": {"by the learned potential": 30, "by DFT, until clearly higher": 9}, "in_PBE0-D3(BJ)": {"bonds_to_the_centre": [{"ligand": "F", "count": 2, "distances_Å": {"Re–F": 1.913}, "bond_order": 0.65, "relaxed_force_constant_N_per_m": 406, "ligand's_intrinsic_charge_e": -0.6}], "angles_degrees": {"F–Re–F": [180]}, "centre's_charge_e": {"intrinsic": 1.2, "Bader": 1.41}, "centre's_intrinsic_spin_population": 4.76, "dipole_moment_D": 0.0, "highest_filled_level_eV": -7.11, "orbital_gap_eV": 3.63, "zero_point_energy_kJ_per_mol": 9.0, "entropy_at_298_K_J_per_mol_K": 284, "strongest_harmonic_infrared_bands_[cm⁻¹,km/mol]": [[119, 19], [624, 257]], "atoms_Å": "Re 0.000 0.000 0.000; F 1.790 -0.162 0.655; F -1.790 0.161 -0.656"}}, {"species": "ReF", "name": "rhenium monofluoride", "formula": "FRe", "spin": "quintet", "⟨S²⟩_in_ωB97M-V": 6.065, "spins_tried": ["singlet", "triplet", "quintet", "septet"], "electronic_energies_of_other_low_spins_over_this_one_kJ_per_mol": {"septet": {"ωB97M-V": 35.0, "PBE0-D3(BJ)": 1.3, "r²SCAN-D4": -8.0, "ωB97M(2)": 14.6}}, "starts_relaxed": {"by the learned potential": 44, "by DFT, until clearly higher": 4}, "in_PBE0-D3(BJ)": {"bonds_to_the_centre": [{"ligand": "F", "count": 1, "distances_Å": {"Re–F": 1.828}, "bond_order": 0.93, "relaxed_force_constant_N_per_m": 518, "ligand's_intrinsic_charge_e": -0.47}], "centre's_charge_e": {"intrinsic": 0.47, "Bader": 0.62}, "centre's_intrinsic_spin_population": 3.88, "dipole_moment_D": 2.28, "highest_filled_level_eV": -5.65, "orbital_gap_eV": 2.54, "zero_point_energy_kJ_per_mol": 4.3, "entropy_at_298_K_J_per_mol_K": 253, "strongest_harmonic_infrared_bands_[cm⁻¹,km/mol]": [[714, 83]], "atoms_Å": "Re 0.000 0.000 0.000; F -1.193 -1.363 -0.244"}}, {"species": "F", "name": "fluorine atom", "formula": "F", "smiles": "[F]", "spin": "doublet", "⟨S²⟩_in_ωB97M-V": 0.752}], "notes_on_the_results": {"doubts": ["The methods disagree on the spin of ReF: the septet is lower in r²SCAN-D4. Every value is for the quintet."]}, "run_times": ["search over shapes, conformers and spins, with the learned potential OrbMol-v2, 2 runs (2 to 3 atoms): 14 to 17 s each on 4 vCPUs (AMD EPYC).", "PBE0-D3(BJ) relaxations and vibrations, in the DFT code, 3 runs (1 to 3 atoms): 4 to 1,463 s each on 4 vCPUs (AMD EPYC).", "single points in four functionals, with PBE0's charges and bond orders, in the DFT code, 6 runs (1 to 3 atoms): 3 to 331 s each on 4 vCPUs (AMD EPYC).", "PBE0 single points without and with spin–orbit coupling, in the DFT code, 3 runs (2 to 3 atoms): 3 to 26 s each on 4 vCPUs (AMD EPYC).", "CCSD(T) in a triple-zeta basis, and MP2 in a quadruple-zeta one, in the DFT code (3 atoms): 19 s on 8 vCPUs (AMD EPYC).", "CCSD(T) in a triple-zeta basis, and MP2 in a quadruple-zeta one, in the DFT code, 2 runs (1 to 2 atoms): 4 to 52 s each on 4 vCPUs (AMD EPYC).", "PBE0-D3(BJ) single points of the two unrelaxed fragments, in the DFT code (2 atoms): 14 s on 4 vCPUs (AMD EPYC)."]}